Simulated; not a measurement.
{"formula": "U2N3H", "space_group": "C2/m", "property": "magnetic ground state among collinear orders", "method": {"name": "r²SCAN", "program": "dft", "known_error": "On compounds of Ce, Yb and the actinides in our tests, it told rightly whether a magnet has a net moment or is an antiferromagnet in 29 of 41, and gave moments to 30 of 43 that have no magnetic order. Its competing phases and elements may have used any of our builds. Put on one zero, their energies agreed within 0.13 meV per atom in nine of ten, but about one magnetic run in fifty ended in another state."}, "notes": ["The moments are spins alone, and a site's is that within a sphere whose radius is about 0.4 of its atom's shortest bond.", "A label such as U1 counts that element's sites, in the structure's order.", "The values with spin–orbit coupling rest on a further run, with no atom moved and the spins started along c. All the others leave it out. A small change in an actinide's spin doesn't show that the coupling matters little.", "The polarisation is averaged over about 0.1 eV.", "A partly filled 5f shell has several states in r²SCAN, and a calculation can end in one that is up to 0.1 eV per atom above the lowest, with another gap and another ranking of the magnetic orders. In our tests, r²SCAN's volumes for metals with moments on uranium ran from 4% too small to 7% too large. In our tests against measurement, r²SCAN bound U₂N₃ too strongly, by 0.12 to 0.15 eV per atom, though it had UN's formation energy right.", "The moments on uranium are the spins alone, without the orbital moment, which opposes the spin and is usually as large or larger. The real moments on uranium, and their order, may be quite different, and in many such metals they vanish.", "r²SCAN can give a metal moments that are too large, or that the real one lacks, and can choose the wrong order."], "caution": "Some of these results are doubtful; see the notes after them.", "structure": {"cell": {"a": 12.353, "b": 3.78, "c": 6.51, "beta": 98.85}, "sites": [["U", "4i", 0.1274, 0, 0.3892], ["U", "4i", 0.3692, 0, 0.1294], ["N", "4i", 0.0595, 0, 0.6955], ["N", "4i", 0.1818, 0, 0.0766], ["N", "4i", 0.3179, 0, 0.4568], ["H", "4i", 0.4405, 0, 0.8163]], "relaxed_in": "r²SCAN", "starting_structure": "a guess, made by putting other elements into another crystal's structure, and relaxing or resizing it with learned potentials"}, "values": {"magnetic_order": "ferromagnetic", "kind_of_order_is_decided_in_this_method": true, "net_moment_μB_per_formula_unit": 2.0, "magnetisation_T": 0.31, "site_moments_μB": {"U1": 0.73, "U2": 1.1, "N1": -0.11, "N2": -0.11, "N3": -0.1}, "spin_polarisation_at_fermi_level_percent": 100, "whole_band_gap_of_the_insulating_spin_eV": 1.76, "with_spin_orbit": {"sizes_of_spin_moments_μB": {"U": {"from": 0.56, "to": 0.95}}, "net_spin_moment_μB_per_formula_unit": 1.7}, "without_it_on_the_same_k_points": {"sizes_of_spin_moments_μB": {"U": {"from": 0.73, "to": 1.1}}, "net_spin_moment_μB_per_formula_unit": 2.0}, "list_of_orders": [{"order": "parallel spins", "energy_meV_per_magnetic_atom": 0}, {"order": "spins opposed in 1/6 of the U1–U2 pairs at 3.65 Å and 1/6 of the U1–U1 pairs at 3.67 Å", "energy_meV_per_magnetic_atom": 16.5}, {"order": "spins opposed in none of the U1–U2 pairs at 3.65 Å and 1/3 of the U1–U1 pairs at 3.67 Å", "energy_meV_per_magnetic_atom": 33}, {"order": "spins opposed in all of the U1–U2 pairs at 3.65 Å and 1/3 of the U1–U1 pairs at 3.67 Å", "energy_meV_per_magnetic_atom": 54}]}, "ground_state": {"method": "r²SCAN", "program": "dft", "energy_above_hull_meV_per_atom": 0}, "notes_on_the_results": {"notes": ["By their coarse meshes of k-points, the list's energies can be several meV off.", "This is the lowest state found from 26 collinear starts. The list's distances and energies, per U, are from rougher runs with fewer k-points, on the structure relaxed from parallel spins. With the two compared states relaxed and with the full k-points, the best other state lies 10.1 meV per U higher. The best other state turns over less often than the simplest orders do, as with two layers up and two down, or unevenly, as with one spin in four. Against parallel spins, the lowest of the simplest lies at +42 meV per U with the full k-points. The list leaves out further states, from +34 up.", "It is a half-metal, with its gap in the minority spin. DFT can miss strong correlation in the 5f bands of uranium, so the real states at the Fermi level may be quite different."]}}